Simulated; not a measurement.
{"formula": "YZnIn6", "space_group": "P4/mmm", "property": "electric field gradients and quadrupole couplings", "method": {"name": "r²SCAN", "program": "dft", "known_error": "In our tests on 74 crystals, 83 quadrupole couplings of various elements lay typically 10% from the measured ones, and within 25% four times in five, though small ones can be far off."}, "notes": ["The gradients are for atoms at rest. Vzz is the tensor's principal value of largest size. A coupling is the size of eQVzz/h, for the isotope's tabulated quadrupole moment Q (Stone, IAEA, INDC(NDS)-0833, 2021). A site's number counts its element's sites in the structure's order.", "Spin–orbit coupling is left out, which can move the gradients at and beside In. In our tests it moved some heavy elements' by next to nothing, and Bi's in Bi₂Se₃ by over half."], "caution": "Some of these results are doubtful; see the notes after them.", "values": {"sites": {"Y": {"Vzz_1e21_V_per_m2": null}, "Zn": {"Vzz_1e21_V_per_m2": -2.57, "asymmetry": 0.0, "isotope": "67Zn", "quadrupole_coupling_size_MHz": 7.6, "highest_NQR_line_MHz": 2.28}, "In1": {"Vzz_1e21_V_per_m2": -14.6, "asymmetry": 0.32, "Vzz_axis": "at right angles to c (towards a neighbouring Y)", "isotope": "115In", "quadrupole_coupling_size_MHz": 273, "highest_NQR_line_MHz": 45.2}, "In2": {"Vzz_1e21_V_per_m2": 3.28, "asymmetry": 0.18, "Vzz_axis": "at right angles to c", "isotope": "115In", "quadrupole_coupling_size_MHz": 61.2, "highest_NQR_line_MHz": 10.2}}}, "structure": {"cell": {"a": 6.672, "c": 4.336}, "sites": [["Y", "1a", 0, 0, 0], ["Zn", "1c", 0.5, 0.5, 0], ["In", "2f", 0, 0.5, 0], ["In", "4k", 0.2639, 0.2639, 0.5]], "relaxed_in": "r²SCAN", "starting_structure": "a calculated one from the Alexandria database"}, "ground_state": {"method": "r²SCAN", "program": "dft", "energy_above_hull_meV_per_atom": 92, "magnetic_order": "none"}, "notes_on_the_results": {"notes": ["In 10²¹ V/m², Vzz comes out as +0.16 (asymmetry 0.00) at Y. That isn't given as a value, since it changes much with the k-points.", "By Löwdin's projections, In1's p orbital along the axis of Vzz holds 0.78 electrons, and the two across it 0.60 each on average; In2's p orbital along the axis of Vzz holds 0.60 electrons, and the two across it 0.73 each on average. These counts move charge from anions to cations, so they compare only between sites with like neighbours, and to about 0.03 electron. In our tests an imbalance of under 0.2 electron followed the gradient poorly.", "At Zn, a coarser mesh of k-points may change the gradient by up to a quarter, or by 0.04 × 10²¹ V/m² where it is small."]}, "run_times": {"this_property": ["r²SCAN single point with electric field gradients (8 atoms, 2,106 k-points): 15 s on 16 vCPUs (Intel Xeon).", "r²SCAN single point with electric field gradients (8 atoms, 980 k-points): 32 s on 4 vCPUs (Intel Xeon).", "r²SCAN single point (8 atoms, 448 k-points): 24 s on 4 vCPUs (Intel Xeon).", "Together these used 7.7 vCPU-minutes."]}}